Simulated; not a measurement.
{"formula": "Fe5Sn", "space_group": "Cmmm", "property": "electric field gradients and quadrupole couplings", "method": {"name": "r²SCAN", "program": "dft", "known_error": "In our tests on 74 crystals, none a known magnet or with a U, 83 quadrupole couplings lay typically 10% from the measured ones, but small ones can be far off, and in four salts with nearly degenerate d orbitals Fe's Mössbauer splittings were mostly 1.6 to 3 times too large."}, "notes": ["The gradients are for atoms at rest. Vzz is the tensor's principal value of largest size. A site's number counts its element's sites in the structure's order.", "Spin–orbit coupling is left out, which can move the gradients at and beside Sn. In our tests it moved some heavy elements' by next to nothing, and Bi's in Bi₂Se₃ by over half.", "The gradients are those of the magnetic state, whose order, uneven filling of the orbitals or slight distortion can give a site a gradient or an asymmetry that the structure's symmetry forbids. Where it makes a site's atoms differ, the largest is given.", "The remaining notes are on the crystal's structure and ground state.", "r²SCAN puts the magnetic metals Cr, Fe and Co too low in energy beside many of their compounds, so one that has been made can seem unstable, most of all where that element is among its competing phases. r²SCAN puts grey tin, the reference for Sn, about 0.1 eV per atom too far below white tin, the metal (against the real difference in Mehl et al., arXiv:2010.07168). So a metal's formation energy can be about 0.1 eV too high for each Sn atom, as our fit to measured intermetallics also finds, with a wide scatter. That changes its energy above the hull only where elemental Sn is a competing phase.", "r²SCAN can give a metal moments that are too large, or that the real one lacks, and can choose the wrong order."], "caution": "Some of these results are doubtful; see the notes after them.", "values": {"sites": {"Fe1": {"Vzz_1e21_V_per_m2": -2.83, "asymmetry": 0.66, "Vzz_axis": "along b (towards a neighbouring Fe)"}, "Fe2": {"Vzz_1e21_V_per_m2": -2.96, "asymmetry": 0.48, "Vzz_axis": "along a"}, "Fe3": {"Vzz_1e21_V_per_m2": -3.46, "asymmetry": 0.97}, "Sn": {"Vzz_1e21_V_per_m2": -0.85, "asymmetry": 0.88}}}, "structure": {"cell": {"a": 4.204, "b": 8.873, "c": 4.238}, "sites": [["Fe", "2a", 0, 0, 0], ["Fe", "4i", 0, 0.3229, 0], ["Fe", "4j", 0, 0.1778, 0.5], ["Sn", "2c", 0.5, 0, 0.5]], "relaxed_in": "r²SCAN", "starting_structure": "a calculated one from the Alexandria database"}, "ground_state": {"method": "r²SCAN", "program": "dft", "energy_above_hull_meV_per_atom": 54, "magnetic_order": "ferromagnetic"}, "notes_on_the_results": {"notes": ["By Löwdin's projections, Fe1's d orbitals hold 6.72 electrons, and dxy + dx²−y² − (dxz + dyz)/2 − dz² is −0.02, with z along the axis of Vzz; Fe2's d orbitals hold 6.79 electrons, and dxy + dx²−y² − (dxz + dyz)/2 − dz² is −0.09, with z along the axis of Vzz; Fe3's d orbitals hold 6.83 electrons, and dxy + dx²−y² − (dxz + dyz)/2 − dz² is −0.08, with z along the axis of Vzz. These counts move charge from anions to cations, so they compare only between sites with like neighbours, and to about 0.03 electron. A positive imbalance makes Vzz more positive, but uneven p orbitals, which aren't counted, often outweigh it.", "At Sn, a coarser mesh of k-points may change the gradient by up to a quarter, or by 0.04 × 10²¹ V/m² where it is small.", "Where the asymmetry is near 1, Vzz's sign and axis say little."]}, "run_times": {"this_property": ["r²SCAN single point with electric field gradients, 2 runs (6 atoms, spin-polarised): 47 s (2,352 k-points) and 1.7 min (5,400 k-points) on 16 vCPUs (AMD EPYC).", "r²SCAN single point (6 atoms, 1,152 k-points, spin-polarised): 96 s on 4 vCPUs (AMD EPYC).", "Together these used 46 vCPU-minutes."]}}